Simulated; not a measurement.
{"formula": "Ca3Al2P4", "space_group": "C2/c", "property": "orbital make-up of the electronic states", "method": {"name": "r²SCAN, with Löwdin's projections of the states", "program": "our DFT code", "known_error": "In our tests on 61 crystals, our DFT code and VASP agreed within 0.05 eV on a centre and 1 point on a share nine times in ten, but another choice of orbitals often changes a share by 10 to 60% of itself, and typically moves a centre by 0.1 eV, or by 0.3 for an early metal's d and 0.7 for a metal's p."}, "notes": ["Our DFT code projects the states on free atoms' orbitals, made orthogonal by Löwdin's method, and our own script averages over energy, so counts and shares are approximate.", "A shell's centre is the mean energy of the middle 80% of its filled states, over all its element's atoms, and its marks are the means around their 10% and 90% points. Its count includes its share of the bonds, so a formally empty shell has one too.", "Energies are from the valence-band top, and states are counted down to −17 eV. A shell may have gaps between its marks, so its centre is a mean and needn't be a level. Weight in a distant band can pull a mark far out, and the centre too.", "The shares of the highest filled and the lowest empty state are means over any states that are degenerate with them. Those within 0.3 eV can differ, since a flatter band nearby can outweigh that state.", "The rest of the states lies in shells that aren't named, such as most elements' outer s, or in no orbital, as between the atoms. Most metals' empty p shells aren't projected on, so their neighbours' counts and shares take in part of that weight.", "The empty d shell of Ca is projected on for the shares, and not for the counts.", "The d shell of Ca is wide enough to take in part of the neighbours' states, so its weight in the filled states can be too high.", "The remaining notes are on the crystal's structure and ground state.", "The gap in r²SCAN is typically 20 to 30% too narrow, by our tests."], "values": {"filled_shells": {"Al 3p": {"electrons_per_atom": 1.9, "centre_eV": null, "lower_mark_eV": null, "upper_mark_eV": -1.8}, "P 3p": {"electrons_per_atom": 4.5, "centre_eV": -2.17, "lower_mark_eV": -4.5, "upper_mark_eV": -0.9}}, "shares_within_0.3_eV_of_the_valence_band_top_percent": {"P 3p": 90, "Ca 3d": 5, "Al 3p": 2, "the rest": 4}, "shares_within_0.3_eV_of_the_conduction_band_bottom_percent": {"Ca 3d": 59, "Al 3p": 14, "P 3p": 9, "the rest": 18}, "shares_of_the_highest_filled_state_percent": {"P 3p": 95, "Ca 3d": 1, "Al 3p": 1, "the rest": 3}, "shares_of_the_lowest_empty_state_percent": {"Ca 3d": 58, "Al 3p": 15, "P 3p": 11, "the rest": 16}}, "structure": {"cell": {"a": 12.635, "b": 9.821, "c": 6.46, "beta": 90.41}, "sites": [["Ca", "4e", 0, 0.0986, 0.25], ["Ca", "8f", 0.1206, 0.3709, 0.972], ["Al", "8f", 0.2036, 0.124, 0.5891], ["P", "8f", 0.1137, 0.3282, 0.4763], ["P", "8f", 0.1558, 0.0859, 0.936]], "relaxed_in": "r²SCAN", "starting_structure": "a calculated one from the Materials Project"}, "ground_state": {"method": "r²SCAN", "program": "our DFT code", "energy_above_hull_meV_per_atom": 0, "magnetic_order": "none"}, "notes_on_the_results": {"notes": ["Part of Al 3p lies far down, among the s bands, which pull its lower mark down to −10.1 eV, and can pull its centre too, which comes out at −5.30 eV, so neither is given as a value."]}, "run_times": {"this_property": ["Our DFT code, r²SCAN single point with density of states, 2 runs (18 atoms, 4×4×4 k-mesh, 441-point k-mesh for the density of states): 42 to 48 s each on 16 vCPUs (Intel Xeon).", "Of these, the runs added for the analysis of the shells used 13 vCPU-minutes.", "Of these, the runs added for the analysis of the band edges used 11 vCPU-minutes."]}}